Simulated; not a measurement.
{"formula": "BaSn5", "space_group": "P6/mmm", "property": "sound speeds, the Debye temperature, and rough estimates of the thermal conductivity", "method": {"name": "Christoffel's equation for sound, starting from the crystal as relaxed in AM05", "program": "VASP 6.6.1", "run_in": "AM05", "by_quantity": ["Debye temperature, longitudinal speed of sound, transverse speed of sound: AM05, from the elastic constants"], "in_general": "The elastic constants, from strained cells in the ground state's own method, give the speeds and the Debye temperature. Cahill's model gives the conductivity of a glass, and Slack's formula a rough one for the crystal, with no scattering calculated and the anharmonicity guessed from Poisson's ratio. In our test on 51 measured crystals, with r²SCAN's elastic constants, Slack's was typically off by a factor of 2.6, either way. The ground state's own program gives the stresses. Our own scripts fit the elastic constants to them, and apply the published formulas."}, "structure": {"cell": {"a": 5.349, "c": 7.046}, "sites": [["Ba", "1a", 0, 0, 0], ["Sn", "1b", 0, 0, 0.5], ["Sn", "4h", "1/3", "2/3", 0.2896]], "relaxed_in": "AM05", "starting_structure": "a calculated one from the Materials Project"}, "values": {"longitudinal_sound_speed_of_a_polycrystal_in_km/s": 3.06, "shear_sound_speed_of_a_polycrystal_in_km/s": 1.63, "Debye_mean_of_the_sound_speeds_in_km/s": 1.8, "highest_sound_speed_in_any_direction_in_km/s": 3.25, "lowest_sound_speed_in_any_direction_in_km/s": 1.32, "acoustic_impedance_of_a_polycrystal_in_MRayl": 21.3, "Debye_temperature_from_the_elastic_constants_in_K": 174, "least_lattice_thermal_conductivity_at_300_K_by_Cahill's_model_in_W/(m_K)": 0.36, "lattice_thermal_conductivity_at_300_K_by_Slack's_formula_in_W/(m_K)": null}, "notes_on_the_results": {"notes": ["Sound, from the elastic constants by VASP's AM05: in a polycrystal 3.06 km/s lengthwise and 1.63 in shear, from a bulk modulus of 40.4 GPa, a shear modulus of 18.5 GPa and a density of 6.95 g/cm³. Its acoustic impedance is 21.3 MRayl.", "The three waves' speeds in km/s are 3.25, 1.78 and 1.32 along a; 3.01, 1.78 and 1.78 along c. Over all directions they range from 1.32 to 3.25.", "Debye temperature: 174 K, from a mean speed of 1.80 km/s, which is over the single crystal's directions and weights the slowest waves most.", "Cahill's model gives 0.36 W/(m K) at 300 K for the conductivity that its lattice would have as a glass, which is roughly the least that it could have.", "In AM05 it is a metal, whose electrons carry and scatter heat, so Slack's estimate is left out."]}, "run_times": {"this_calculation": ["The learned potential PET-OMat, finite-difference Hessian to precondition DFT's relaxation, 4 runs (6 atoms): 12 to 13 s each on 4 vCPUs (AMD EPYC), summing to 51 s.", "VASP, AM05 relaxation in a fixed cell for the elastic constants, 4 runs (6 atoms, 1,690 k-points): from 5.2 min (3 steps) to 37 min (4 steps) on 16 vCPUs, summing to 64 min.", "Together these used 17 vCPU-hours."]}}